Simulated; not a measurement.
{"formula": "La5Mg4In", "space_group": "P4/mmm", "property": "magnetic moments under pressure", "method": {"name": "r²SCAN, from cells of slightly less and more volume with the shape and atoms relaxed, at 0 K", "program": "dft", "known_error": "In our tests of r²SCAN on three strongly magnetic metals, the net moment's fall with pressure was within 12% of the measured one in two of them, but three times too small in YFe₂, and in 29 crystals whose d ln m/d ln V was 1 or more, another meta-GGA found no magnetic order in half, and typically differed by a factor of two in the rest."}, "caution": "The crystal's structure or ground state is in some doubt; see the notes after the results.", "values": {"log_moment_slope_with_log_volume": 4.89, "hydrostatic_bulk_modulus_GPa": 35.8}, "structure": {"cell": {"a": 3.982, "c": 19.841}, "sites": [["La", "1a", 0, 0, 0], ["La", "2g", 0, 0, 0.2019], ["La", "2g", 0, 0, 0.4024], ["Mg", "2h", 0.5, 0.5, 0.1008], ["Mg", "2h", 0.5, 0.5, 0.2996], ["In", "1d", 0.5, 0.5, 0.5]], "relaxed_in": "r²SCAN", "starting_structure": "a calculated one from the Alexandria database"}, "ground_state": {"method": "r²SCAN", "program": "dft", "energy_above_hull_meV_per_atom": 21, "magnetic_order": "ferrimagnetic", "kind_of_order_is_decided_in_this_method": false}, "notes_on_the_results": {"notes": ["With 2% less and more volume (steps of 0.02 in ln V), and the shape and atoms relaxed, in the same magnetic order, the pressure changes by +0.74 and −0.69 GPa, which is a bulk modulus of 35.8 GPa. Each 1% of volume changes a by 0.30% and c by 0.41%.", "The integral of the spin density's size, which is 0.07 μB per atom, changes by −12.05% when squeezed and by +7.52% when stretched, so d ln m/d ln V is 4.89. The net moment changes by +0.031 and −0.067 μB per formula unit.", "The remaining notes are on the crystal's structure and ground state.", "The magnetic order is undecided, since the lowest states are too close to rank with confidence. DFT often gives a metal weak moments that the real one lacks, so this one's may not be real."]}, "run_times": {"this_property": ["r²SCAN relaxation in a fixed cell, 5 runs (10 atoms, 324 k-points, spin-polarised): from 26 s (1 step) to 52 s (3 steps) on 16 vCPUs (AMD EPYC), summing to 3.6 min."]}}